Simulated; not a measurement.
{"formula": "FeCo4Ni7", "space_group": "P-1", "property": "relaxed structure and formation energy", "method": {"name": "r²SCAN", "program": "dft", "known_error": "On magnetic metals in our tests, it missed measured formation enthalpies by 0.08 eV per atom and volumes by 2% on average. Its competing phases and elements may have used any of our builds. Put on one zero, their energies agreed within 0.13 meV per atom in nine of ten, but about one magnetic run in fifty ended in another state."}, "notes": ["A learned potential took the relaxation's first steps, and DFT finished it. No distortion of lower symmetry was looked for, except any that an order of spins or orbitals brings, so the crystal may be unstable against one.", "The hull is built from a list of measured and predicted phases of these elements, in the same method. Most of those were relaxed by a learned potential and then loosely by DFT, which in a few left the potential's cell as it was.", "In our tests the cohesive energies of 22 transition metals missed by 0.4 eV per atom on average, and a compound carries its elements' errors in proportion.", "The states at the Fermi level are averaged over about 0.1 eV.", "A label such as Co1 counts that element's sites, in the structure's order.", "The formation energy is relative to ferromagnetic bcc Fe, ferromagnetic fcc Co (lower in r²SCAN than its usual form) and ferromagnetic fcc Ni.", "Our list of phases has no other structure of this formula, so none was compared.", "r²SCAN puts the magnetic metals Cr, Fe and Co too low in energy beside many of their compounds, so one that has been made can seem unstable, most of all where that element is among its competing phases. In our tests, the formation energies of CoSb, Co₂P, Zr₂Co, HfCo₂, FeGe, FeSi and Cr₃Si lay about 0.1 to 0.2 eV per atom above measured ones, but those of Pt's alloys with Cr or Fe (CrPt₃, FePt, FePt₃ and Fe₃Pt) lay about as far below.", "r²SCAN can give a metal moments that are too large, or that the real one lacks, and can choose the wrong order."], "values": {"formation_energy_eV_per_atom": -0.029, "energy_above_hull_meV_per_atom": 31, "cohesive_energy_eV_per_atom": 4.71, "band_gap_eV": 0.0, "states_at_fermi_level_per_eV_per_atom": 0.79, "unenhanced_sommerfeld_coefficient_mJ_per_K2_per_mol_of_atoms": 1.86, "density_g_per_cm3": 9.09, "volume_Å3_per_atom": 10.7, "magnetic_order": "ferromagnetic", "kind_of_order_is_decided_in_this_method": true, "net_moment_μB_per_formula_unit": 15.31, "dimensions_of_bonding": 3, "is_polar": false, "nearest_neighbours_Å": {"Co–Co": 2.43, "Co–Ni": 2.43, "Ni–Ni": 2.44, "Fe–Ni": 2.46}, "neighbours": {"Fe": "10 Ni (4 at 2.46, 2 at 2.48 and 4 at 2.50 Å) and 2 Co at 2.48 Å [cuboctahedron]", "Co1": "3 Co (1 at 2.43, 1 at 2.45 and 1 at 2.46 Å), 8 Ni at 2.43 to 2.52 Å and 1 Fe at 2.48 Å [cuboctahedron]", "Co2": "3 Co (1 at 2.44, 1 at 2.45 and 1 at 2.46 Å) and 9 Ni at 2.45 to 2.51 Å [cuboctahedron]", "Ni1": "6 Ni (2 at 2.44 and 4 at 2.46 Å), 4 Co (2 at 2.48 and 2 at 2.50 Å) and 2 Fe at 2.50 Å [cuboctahedron]", "Ni2 and Ni4": "6 Co at 2.43 to 2.52 Å, 5 Ni at 2.44 to 2.50 Å and 1 Fe at 2.46 to 2.50 Å [cuboctahedron]", "Ni3": "7 Ni at 2.44 to 2.54 Å, 3 Co (1 at 2.45, 1 at 2.47 and 1 at 2.51 Å) and 2 Fe at 2.46 and 2.48 Å [cuboctahedron]"}, "lowest_mixture_of_other_formulas": [{"formula": "CoNi", "space_group": "Pmma", "share_of_atoms": 0.667, "formation_energy_eV_per_atom": -0.024, "structure_is_from": "our own calculations"}, {"formula": "FeNi3", "space_group": "Pm-3m", "share_of_atoms": 0.333, "formation_energy_eV_per_atom": -0.13, "structure_is_from": "the Materials Project"}], "energy_above_that_mixture_meV_per_atom": 31}, "structure": {"cell": {"a": 4.235, "b": 5.007, "c": 6.469, "alpha": 78.91, "beta": 72.85, "gamma": 90.08}, "sites": [["Fe", "1a", 0, 0, 0], ["Co", "2i", 0.0029, 0.1683, 0.3367], ["Co", "2i", 0.4972, 0.5823, 0.6659], ["Ni", "1c", 0, 0.5, 0], ["Ni", "2i", -0.0012, 0.3337, 0.6669], ["Ni", "2i", 0.4984, 0.2536, 0.9985], ["Ni", "2i", 0.4976, 0.0826, 0.6661]], "relaxed_in": "r²SCAN", "before_relaxation": {"source": "a calculated one from the Alexandria database", "space_group": "P-1", "cell": {"a": 4.291, "b": 5.026, "c": 6.548, "alpha": 79.05, "beta": 72, "gamma": 89.97}, "sites": [["Fe", "1a", 0, 0, 0], ["Co", "2i", 0.004, 0.1685, 0.3349], ["Co", "2i", 0.4981, 0.5838, 0.6655], ["Ni", "1c", 0, 0.5, 0], ["Ni", "2i", 0.0012, 0.3335, 0.6665], ["Ni", "2i", 0.4975, 0.2513, 0.9999], ["Ni", "2i", 0.499, 0.0831, 0.665]]}}, "notes_on_the_results": {"notes": ["The relaxed crystal is itself among the listed phases, one from Alexandria."]}, "run_times": {"relaxation_and_ground_state": ["The learned potential PET-OMat, first guess at the structure, which DFT may not use (12 atoms): 7 s on 4 vCPUs (Intel Xeon).", "r²SCAN single point (12 atoms, 84 k-points, spin-polarised): 19 s on 4 vCPUs (Intel Xeon 6975P-C).", "r²SCAN single point (12 atoms, 700 k-points, spin-polarised): 89 s on 16 vCPUs (Intel Xeon).", "r²SCAN relaxation (12 atoms, 320 k-points, spin-polarised, 6 steps): 54 s on 16 vCPUs (AMD EPYC).", "r²SCAN relaxation (12 atoms, 700 k-points, spin-polarised, 5 steps): 6 s on one H100 GPU.", "r²SCAN single point, 43 runs: from 10 s (12 atoms, 300 k-points, spin-polarised, light settings) to 2.0 min (24 atoms, 150 k-points, spin-polarised, light settings) on 16 vCPUs, summing to 36 min.", "r²SCAN relaxation, 3 runs (spin-polarised): from 51 s (24 atoms, 180 k-points, 6 steps) to 5.2 min (48 atoms, 80 k-points, 6 steps) on 16 vCPUs, summing to 7.8 min.", "r²SCAN single point with band energies (12 atoms, 700 k-points, bands at 290 k-points, spin-polarised): 61 s on 16 vCPUs (AMD EPYC).", "r²SCAN single point with band energies, 2 runs (12 atoms, 700 k-points, bands at 289 k-points, spin-polarised): 5 s each on one H100 GPU.", "Together these used 13 vCPU-hours and 16 s of an H100."]}}